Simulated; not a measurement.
{"formula": "Eu2BiNbO6", "space_group": "C2/m", "property": "Mössbauer parameters", "of": {"nucleus": "151Eu"}, "method": {"name": "r²SCAN", "program": "dft", "known_error": "In our tests its isomer shifts missed 26 measured ones by 1.3 mm/s on average, of a range of 14."}, "notes": ["The parameters are for atoms at rest. Velocities are for the γ ray of 21.54 keV. The coupling is eQVzz, for the ground level's tabulated quadrupole moment Q of +903 mb (Stone, IAEA, INDC(NDS)-0833, 2021).", "The isomer shift is against EuF₃, from the density at the nucleus by a straight line that is fitted to the measured shifts of 26 sites. It spreads the shifts of Eu(II) about half as widely again as they are measured. For Eu(III) it has held only in oxides and a fluoride. Beside Cl and Br, r²SCAN left that ion partly divalent, and its shift 4 mm/s too low. We haven't compared this nucleus's calculated couplings with measured ones.", "Spin–orbit coupling is left out, which can move the gradients at and beside Eu and Bi. In our tests it moved some heavy elements' by next to nothing, and Bi's in Bi₂Se₃ by over half.", "The gradients are those of the magnetic state, whose order, uneven filling of the orbitals or slight distortion can give a site a gradient or an asymmetry that the structure's symmetry forbids.", "The remaining notes are on the crystal's structure and ground state.", "r²SCAN can make the volume of a compound of divalent Eu 5% too small.", "r²SCAN puts europium's filled 4f states too high, so the real gap may be much wider than r²SCAN's.", "r²SCAN can choose the wrong magnetic order, or give one to a crystal that really has none."], "caution": "The crystal's structure or ground state is in some doubt; see the notes after the results.", "values": {"sites": {"Eu": {"isomer_shift_mm_per_s": -11.5, "quadrupole_coupling_mm_per_s": -16.65, "Vzz_1e21_V_per_m2": -13.2, "asymmetry": 0.77, "Vzz_axis": "towards a neighbouring O"}}}, "structure": {"cell": {"a": 10.042, "b": 5.861, "c": 5.96, "beta": 123.69}, "sites": [["Eu", "4i", 0.2463, 0, 0.7231], ["Bi", "2a", 0, 0, 0], ["Nb", "2d", 0, 0.5, 0.5], ["O", "4i", 0.2771, 0, 0.162], ["O", "8j", 0.0685, 0.2619, 0.3432]], "relaxed_in": "r²SCAN", "starting_structure": "a calculated one from the Open Quantum Materials Database"}, "ground_state": {"method": "r²SCAN", "program": "dft", "energy_above_hull_meV_per_atom": 146, "magnetic_order": "ferromagnetic", "kind_of_order_is_decided_in_this_method": false}, "notes_on_the_results": {"notes": ["No hyperfine field is given, since in our tests at Eu and Gd its contact part was 3 to 8 times the whole measured field.", "The remaining notes are on the crystal's structure and ground state.", "Going by its formulas, the lowest mixture of competing phases holds more trivalent Eu than the crystal does. r²SCAN binds that ion too weakly, and so puts the crystal too low against that mixture.", "The magnetic order is undecided, since the lowest states are too close to rank with confidence."]}, "run_times": {"this_property": ["r²SCAN single point with electric field gradients, 2 runs (10 atoms, spin-polarised): 91 s (11×11×11 k-mesh) and 3.0 min (14×14×14 k-mesh) on 16 vCPUs (Intel Xeon)."]}}